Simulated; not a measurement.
{"formula": "CsK2Cu3P2", "space_group": "R-3m", "property": "band gap", "method": {"name": "HSE06, without phonons or spin–orbit coupling, but for the values that name the coupling", "program": "dft", "known_error": "In our tests on 80 compounds of Cu or Ag, HSE06 missed the measured gap by 0.35 eV on average, and was usually too narrow."}, "notes": ["Coordinates of k are in the reciprocal axes of the conventional cell."], "structure": {"cell": {"a": 5.712, "c": 20.315}, "sites": [["Cs", "3a", 0, 0, 0], ["K", "6c", 0, 0, 0.4096], ["Cu", "9d", 0.5, 0, 0.5], ["P", "6c", 0, 0, 0.2407]], "relaxed_in": "r²SCAN+rVV10", "starting_structure": "a calculated one, made by putting other elements into a structure from the Materials Project or the Crystallography Open Database and relaxing it with the learned potential PET-OMat"}, "values": {"band_gap_eV": 1.94, "gap_type": "indirect", "valence_top_at": "zone-boundary point k = (0, 0.5, 1)", "conduction_bottom_at": "zone-boundary point k = (0, 0, 1.5)", "least_direct_gap_eV": 1.98, "least_direct_gap_at": "zone-boundary point k = (0, 0, 1.5)", "band_gap_with_spin_orbit_eV": 1.92}, "ground_state": {"method": "r²SCAN+rVV10", "program": "dft", "energy_above_hull_meV_per_atom": 0, "band_gap_eV": 1.24, "magnetic_order": "none"}, "notes_on_the_results": {"notes": ["The gap with spin–orbit coupling is HSE06's, less the 0.02 eV that the coupling takes from the gap in r²SCAN on this structure."]}, "run_times": {"this_property": ["HSE06 single point with band energies (8 atoms, 108 k-points, bands at 1 k-point): 11 s on 16 vCPUs (Intel Xeon).", "r²SCAN single point, 2 runs (8 atoms): 6 s (4×4×4 k-mesh) and 7 s (245 k-points) on 4 vCPUs (Intel Xeon).", "r²SCAN single point with band energies, 2 runs (8 atoms, 4×4×4 k-mesh): 7 s (bands at 12 k-points) and 11 s (bands at 50 k-points) on 4 vCPUs (Intel Xeon).", "r²SCAN+SOC single point with band energies (8 atoms, 4×4×4 k-mesh, with a search for the band edges over many further k-points): 8 s on 16 vCPUs (Intel Xeon).", "Together these used 7.1 vCPU-minutes.", "Of these, the runs added for a study of the band edges with spin–orbit coupling (methods run: r²SCAN, r²SCAN+SOC) used 4.2 vCPU-minutes.", "A calculation may also rest on runs that weren't added for it."]}}